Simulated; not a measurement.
{"property": "core-level binding energies and their shifts (XPS)", "surface": "AlN(10-10), with one OH on each top Al and one H on each top N", "species": "What this step leaves on the surface.", "step": "First ligand exchange, on AlN(10-10), with one OH on each top Al and one H on each top N: HfCl₄ binds at O–H and loses Cl as HCl", "equation": "O–H* + HfCl₄ → O–HfCl₃* + HCl", "notation": "A star marks what is bound to the surface.", "molecules": ["HfCl₄, hafnium tetrachloride", "HCl, hydrogen chloride"], "structure_from": "r²SCAN+rVV10 in our DFT code relaxed it, after a search with a learned potential. In that functional the step's energy is -1.10 eV, where a negative one is downhill. That doesn't show that the step occurs, and the product may have lower forms.", "series": ["Core levels after a step on several surfaces: HfCl₄ binds at X–H and loses Cl as HCl, changing the surface", "Core levels after a step on AlN(10-10), with one OH on each top Al and one H on each top N: MCl₄ binds at O–H and loses Cl as HCl, changing the central atom M", "Core levels after a step on AlN(10-10), with one OH on each top Al and one H on each top N: HfL₄ binds at O–H and loses L as HL, changing the ligand L"], "slab": "The slab was cut from the bulk crystal, with 4 bilayers and the same ending on its back. That and the lowest 2 bilayers are held. The best arrangements from annealing with the learned potential PET-MAD-S were at most 0.01 eV lower in DFT. Here its cell has 48 Al, 48 N, 12 O, 23 H, Hf and 3 Cl in all, on 0.93 nm², which makes 1.08 of the added species per nm². The clean face is metastable, as a rearranged form of a slab of 132 atoms lies about 1.3 eV lower in r²SCAN+rVV10.", "definition": "A binding energy is the energy that takes one electron out of that atom's core shell, with the other electrons relaxed and the nuclei held, as in the main line of an X-ray photoelectron spectrum (XPS). It counts from the clean face's vacuum level, with the substrate's own lines held where they are on the clean face, as spectra are aligned in practice. A measured spectrum counts from the sample's Fermi level, and so lies several eV lower, so it's the distances between the lines here, the substrate's included, that compare with one. A shift is this line less the other, so that a positive one is a higher binding energy. Its initial-state part is the change in the depth of the shell's Kohn–Sham level without a hole, and its final-state part is the rest, which is negative where the hole is better screened. Satellites, multiplets and vibrations are left out.", "method": "Plane-wave PAW DFT in VASP 6.6.1, in r²SCAN, HSE06 and PBEsol, all on that one structure, with a cutoff of 450 eV, real-space projectors, Gaussian smearing of 0.05 eV, the Γ point, and the Coulomb kernel cut off across the vacuum. The PAW files are Al_GW, N_GW, O, H, Hf_sv_GW and Cl_GW. Each energy is the difference of two self-consistent total energies, with and without the hole (ΔSCF). The hole is spherical and has no spin, and the rest of the core is frozen. The runs have no spin. The electron leaves the slab. Our own classical correction turns the thin slab, with a hole in every cell, into a thick solid with one hole. It treats the hole as a charge in a layered dielectric (after Komsa and Pasquarello, Phys. Rev. Lett. 110, 095505, 2013), whose permittivity is the slab's own answer to a field in r²SCAN. With a hole the bands' fillings are held, with few or no empty bands, so VASP's warnings of too few bands and of their order are expected. The energy is minimised until a step gains under 3 meV, or for at most 16 steps (twice, if those still gain over 30), in PBEsol from the ground state's orbitals, and then in each other functional from the last one's. That aims at the state which grows out of the ground state, though where the hole pulls an empty level down, electrons can drift into it. Charges are Bader's, from critic2, and count the hole's own. They're only a rough guide to a shift, since a hole makes its atom's basin swell, and the border between two atoms of one element moves easily. So a species' gain of Bader electrons overstates what the hole draws from the slab, most of all where its atom is bonded to the surface. A bond here is a distance within about 0.4 Å of the sum of two covalent radii.", "scale": "The calculation gives only differences, so each functional is made to match one measured line of each element, which no shift depends on: Hf 4f7/2 at 14.2 eV from the Fermi level in hafnium (as given by the X-Ray Data Booklet), with HSE06 made to match r²SCAN on HfCl4 gas instead; Cl 2p3/2 at 207.39 eV in HCl gas (as given by Beach, 1985); O 1s at 539.9 eV in H2O gas (as given by Ozaki et al., 2016); Al 2p3/2 at 72.7 eV from the Fermi level in aluminium (as given by Preobrajenski et al., 2021), with HSE06 made to match r²SCAN on AlCl3 gas instead; N 1s at 405.52 eV in NH3 gas (as given by Jana and Herbert, 2023). ", "known_errors": "Our lab check was on OH, water and small molecules on oxides, half of them on TiO₂. r²SCAN missed 14 measured shifts between two lines of one element in one sample by 0.30 eV on average, or 11% of their mean size (HSE06 by 0.31 eV and PBEsol by 0.29 eV), and by 1.1 at most, and had the right sign in 14 of the 14 of 0.2 eV or more. It missed 4 distances between lines of unlike elements by 0.34 eV on average, or 0.16% (HSE06 by 0.26 eV and PBEsol by 0.53 eV), and by 0.5 at most. That met our own marks. It had no case like this one, with such a species on this sort of substrate, so these values' errors may be larger. A transition metal's own line in a compound is less sure: r²SCAN missed 6 measured shifts of Ti, Cr, Fe and Co between gases by 0.45 eV on average, or 18% (HSE06 by 0.30 eV). The scale of Hf and Al is set in a metallic crystal, and carries over to other materials less well. On such scales r²SCAN's binding energies of gases were off from measurements by -0.1 to +0.1 eV for Sn, -1.2 to -0.3 eV for Ti, -1.1 to -0.3 eV for Cr, +0.3 to +0.4 eV for Fe and +0.2 to +0.9 eV for Co (at most 0.3%), and no other element was tested. A distance between such a line and another element's has that error too, and shifts between like compounds should be surer. On the molecules by which we chose the PAW files, r²SCAN's shifts differed on average from those of all-electron PySCF, whose whole core relaxes, by 0.04 eV for Hf (2%; 3 molecules; 0.25 eV in the final-state part alone), 0.09 eV for Cl (3%; 7 molecules; 0.03 eV in the final-state part alone), 0.03 eV for O (2%; 8 molecules; 0.05 eV in the final-state part alone), 0.15 eV for Al (6%; 6 molecules; 0.09 eV in the final-state part alone) and 0.04 eV for N (1%; 8 molecules; 0.02 eV in the final-state part alone). In tests on a few insulators and semiconductors, a line moved by 0.03 eV on average and 0.16 at most with the holes twice as far apart, at the same coverage (21 holes, in PBEsol); by 0.03 eV on average and 0.10 at most with a thicker slab (9 holes, in PBEsol); by 0.01 eV on average and 0.08 at most with a finer k-mesh (15 holes, in PBEsol); by 0.03 eV on average and 0.13 at most with a cutoff of 600 eV and exact projectors (9 holes, in r²SCAN). Between our thin slabs of one compound, the distance of the substrate's own lines from each other varies by up to about 0.4 eV (0.7 in SrTiO₃). No shift of a surface species from a free molecule was checked against measurements, and such a one also has the error of the face's vacuum level. The lines are for this coverage, and include the field of the species in the other cells. In three PBEsol tests outside metals, a quarter of the coverage moved a line by 0.14 to 0.37 eV, or 14 to 27% of the species' change to the vacuum level. A line also depends on its structure: bonds 0.02 Å shorter moved one molecule's Hf 4f by 0.22 eV.", "doubts_on_the_structure": ["Each line's atom is described by its bonds in the structure that was used."], "substrate": {"about": "Its own lines are of a hole on one atom near the clean slab's middle, which is only 6 Å under its outermost atoms, moved by their initial-state shifts to the mean of that element's atoms there.", "binding_energy_eV": {"Al 2p3/2": {"r²SCAN": 78.35, "HSE06": 78.31, "PBEsol": 78.13}, "N 1s": {"r²SCAN": 401.78, "HSE06": 401.89, "PBEsol": 401.87}}, "electronic_permittivity_in_the_slab's_middle_in_r²SCAN": 4.1, "change_of_the_vacuum_level_from_the_clean_face's_in_r²SCAN_eV": 1.25}, "lines": [{"line": "Hf 4f7/2", "atom": "Hf1", "which_is": "Hf in Cl3Hf, bonded to 3 Cl, and to 2 O of the surface", "atoms_like_it_with_itself": 1, "bond_lengths_ang": {"Cl": [2.36, 2.38, 2.4], "surface O": [1.89, 2.26]}, "height_over_the_clean_face's_outermost_heavy_atom_ang": 1.5, "binding_energy_eV": {"r²SCAN": 21.71, "HSE06": 21.71, "PBEsol": 21.28}, "shifts": [{"from": "free HfCl4's Hf bonded to 4 Cl", "eV": {"r²SCAN": -2.55, "HSE06": -2.56, "PBEsol": -2.61}, "initial-state_part_in_r²SCAN_eV": -1.66, "final-state_part_in_r²SCAN_eV": -0.89}], "in_r²SCAN": {"bader_charge_without_and_with_the_hole_e": [2.45, 2.52], "species'_gain_of_bader_electrons_with_the_hole": 0.33, "correction_for_the_hole's_images_already_included_eV": 4.15}}, {"line": "Cl 2p3/2", "atom": "Cl2", "which_is": "Cl in Cl3Hf, bonded to Hf", "atoms_like_it_with_itself": 3, "bond_lengths_ang": {"Hf": [2.38]}, "height_over_the_clean_face's_outermost_heavy_atom_ang": 2.0, "binding_energy_eV": {"r²SCAN": 203.49, "HSE06": 203.5, "PBEsol": 203.45}, "shifts": [{"from": "free HfCl4's Cl bonded to Hf", "eV": {"r²SCAN": -2.64, "HSE06": -2.65, "PBEsol": -2.69}, "initial-state_part_in_r²SCAN_eV": -1.71, "final-state_part_in_r²SCAN_eV": -0.93}], "in_r²SCAN": {"bader_charge_without_and_with_the_hole_e": [-0.66, 0.08], "species'_gain_of_bader_electrons_with_the_hole": 0.14, "range_of_the_like_atoms'_initial-state_shifts_from_this_one_eV": [-0.25, 0.07], "correction_for_the_hole's_images_already_included_eV": 4.2}}, {"line": "O 1s", "atom": "O3", "which_is": "surface O bonded to H and Al, and to Hf of the species", "atoms_like_it_with_itself": 1, "bond_lengths_ang": {"H": [0.98], "Al": [1.77], "species Hf": [2.26]}, "hydrogen_bonds": ["donated to O, 1.98 Å from the H"], "height_over_the_clean_face's_outermost_heavy_atom_ang": 0.0, "binding_energy_eV": {"r²SCAN": 537.13, "HSE06": 537.12, "PBEsol": 537.03}, "in_r²SCAN": {"bader_charge_without_and_with_the_hole_e": [-1.49, -0.9], "correction_for_the_hole's_images_already_included_eV": 3.91}}, {"line": "O 1s", "atom": "O4", "which_is": "surface O bonded to Al, and to Hf of the species", "atoms_like_it_with_itself": 1, "bond_lengths_ang": {"Al": [1.73], "species Hf": [1.89]}, "height_over_the_clean_face's_outermost_heavy_atom_ang": 0.0, "binding_energy_eV": {"r²SCAN": 535.48, "HSE06": 535.44, "PBEsol": 535.5}, "in_r²SCAN": {"bader_charge_without_and_with_the_hole_e": [-1.39, -0.81], "correction_for_the_hole's_images_already_included_eV": 3.95}}], "agreement_of_the_functionals": {"shifts_whose_sign_they_agree_on": 2, "shifts_whose_sign_they_disagree_on": 0, "their_mean_span": "0.05 eV, or 2% of the shifts' mean size"}, "clean_face's_top_atoms'_binding_energies_in_r²SCAN_eV": ["O bonded to H and Al, 0.0 Å deep: 536.44"], "structure": {"about": "In Å, with z along the outward normal. The atoms with lines are numbered, and the rest of the species and the slab's nearest atoms follow.", "cell_ang": [[10.556, 0.0, 0.0], [-4.685, 8.773, 0.0], [0.0, 0.0, 26.0]], "atoms": ["Hf1 0.00 0.00 0.00", "Cl2 -0.38 2.29 0.51", "O3 1.50 0.87 -1.45", "O4 -1.04 -0.50 -1.50", "Cl 1.79 -1.57 0.30", "Cl -1.40 -0.91 1.66", "H 2.34 1.23 -1.09", "Al -1.45 -0.12 -3.13", "Al 1.26 1.34 -3.14", "H -0.17 -2.54 -2.22", "H 2.56 -1.13 -2.20", "H 2.39 7.00 -0.78", "O 4.06 2.14 -1.48", "N 0.19 0.10 -4.04", "H -2.54 1.89 -2.24", "H 0.17 3.33 -2.24", "N -2.35 1.54 -3.19", "N 0.38 3.00 -3.19", "N 2.91 1.56 -4.02", "N -2.56 -1.36 -4.01", "N -0.01 -2.85 -3.18", "N 2.73 -1.39 -3.18", "H -0.38 5.45 -0.83", "O 1.87 6.59 -1.47", "H -3.05 4.00 -0.87", "O -0.92 5.05 -1.51", "Al 1.07 -1.56 -4.03", "Al 4.00 2.79 -3.09", "Al 3.80 -0.10 -4.02"]}, "run_times": ["the ground state of a slab in VASP, in PBEsol and then r²SCAN and then HSE06, with its answer to a field (135 atoms): 1,093 s on 16 vCPUs (AMD EPYC).", "a core hole of a slab in VASP, in PBEsol and then r²SCAN and then HSE06, 4 runs (135 atoms): 621 to 828 s each on 16 vCPUs (AMD EPYC, Intel Xeon)."]}